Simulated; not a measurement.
{"formula": "YCrTiO5", "space_group": "Pbam", "property": "lattice thermal conductivity", "of": {"temperature_K": 300}, "method": {"name": "the phonons' Boltzmann equation with three-phonon, four-phonon and isotope scattering but none by spins, and wave-like tunnelling between branches, on forces from r²SCAN+U", "program": "The DFT code, phono3py 4.13 and FourPhonon 1.3, with our own scripts for the force constants", "known_error": "In our test of r²SCAN near 300 K on 44 crystals that are bonded in three dimensions, it lay typically 13% above single crystals' measured values and 50% above polycrystals', and one in ten was off by a factor of 2. None of those was a metal or a magnet, or held hydrogen."}, "notes": ["The crystal is taken as perfectly ordered, and any mixing of its elements on one kind of site, as in a solid solution, would usually lower the conductivity, and greatly if their masses differ widely.", "The conductivity is a mean over directions, for the perfect lattice as it is at 0 K, whether or not that survives to this temperature.", "The force constants were fitted to the forces in 46 randomly displaced supercells, with Born charges found by perturbation theory with PBEsol+U, on the crystal as relaxed in that, with a U of 2.8 eV on Cr.", "The forces are those of the antiferromagnetic state that was calculated, at 0 K. Heat that the spins carry is left out, and so is their scattering of phonons. That scattering would lower the lattice's part, above all where the spins are disordered. In our test at 300 K, MnF₂, MnO and MnTe, and NiO and Fe₂O₃ with a U, came out at 0.7 to 1.4 times their measured conductivities, but Cr₂O₃ at 3.4 times.", "The strongest bonds set the cubic forces' share, which says little of a loosely held atom.", "The carriers' medians are weighted by the heat that each mode carries, and that of the free path needn't be the product of the other two. These medians follow whichever modes still carry the heat, so more scattering can raise them.", "Branches are counted from the lowest at each wavevector.", "The phonons' mesh has 175 wavevectors, and a listed mode's share of the heat is that of all its equivalent wavevectors together. The modes nearest Γ also stand for the longer waves that the mesh misses, so their shares, and those of the lowest frequencies, depend on the mesh.", "Tunnelling between branches is in the conductivity, and is left out of the shares of the heat and of the medians.", "An element's sites are numbered in the order in which the structure lists them.", "The heat capacity and the diffusivity too are the vibrations' alone.", "Wavevectors q are in the reciprocal axes of the conventional cell.", "The remaining notes are on the crystal's structure and ground state.", "In our tests on oxides, the gap in r²SCAN with a U missed measured ones by 0.5 eV on average, and was about as often too wide as too narrow.", "r²SCAN+U can choose the wrong magnetic order, or give one to a crystal that really has none."], "structure": {"cell": {"a": 7.393, "b": 8.529, "c": 5.763}, "sites": [["Y", "4g", 0.1398, 0.3298, 0], ["Cr", "4e", 0, 0, 0.2448], ["Ti", "4h", 0.1184, 0.647, 0.5], ["O", "4f", 0, 0.5, 0.2787], ["O", "4g", 0.1674, 0.0603, 0], ["O", "4h", 0.1563, 0.078, 0.5], ["O", "8i", 0.1105, 0.7894, 0.2468]], "relaxed_in": "r²SCAN+U (U = 1 eV on Cr and 1.4 eV on Ti)", "starting_structure": "a guess, made by putting other elements into another crystal's structure, and relaxing or resizing it with learned potentials"}, "values": {"conductivity_W_per_m_K": 5.2, "conductivity_by_axis_W_per_m_K": {"a": 3.7, "b": 6.5, "c": 5.5}, "isotopically_pure_conductivity_W_per_m_K": 5.3, "conductivity_in_100_nm_grains_W_per_m_K": 3.9, "conductivity_by_axis_within_one_100_nm_grain_W_per_m_K": {"a": 2.9, "b": 4.8, "c": 3.9}, "frequency_below_which_heat_is_carried_in_100_nm_grains_cm-1": {"50%": 92, "90%": 320}, "percent_of_heat_by_the_lowest_three_branches_in_100_nm_grains": 55, "lattice_thermal_diffusivity_mm2_per_s": 1.9, "isochoric_heat_capacity_MJ_per_m3_K": 2.7, "heat_carriers": {"median_free_path_nm": 30, "median_speed_km_per_s": 3.8, "median_lifetime_ps": 5.7, "percent_of_heat_capacity_that_carries_half_the_heat": 0.61}, "frequency_below_which_heat_is_carried_cm-1": {"50%": 74, "90%": 273}, "percent_of_heat_by_frequency_cm-1": {"0 to 50": 25, "50 to 100": 40, "100 to 150": 13, "150 to 200": 6, "200 to 250": 4, "250 to 300": 3, "300 to 350": 2, "350 to 400": 1, "over 400": 5}, "percent_of_heat_by_branch": {"1": 25, "2": 23, "3": 19, "4": 5, "5": 1, "6": 1, "7 to 96": 27}, "modes_that_carry_the_most_heat": [{"branch": 3, "at": "q = (0, 1/5, 0)", "equivalent_wavevectors": 2, "frequency_cm-1": 65, "speed_km_per_s": 7.7, "lifetime_ps": 16, "percent_of_heat": 4.4}, {"branch": 3, "at": "q = (0, 0, 1/7)", "equivalent_wavevectors": 2, "frequency_cm-1": 66, "speed_km_per_s": 7.8, "lifetime_ps": 14, "percent_of_heat": 4.3}, {"branch": 1, "at": "q = (0, 1/5, 0)", "equivalent_wavevectors": 2, "frequency_cm-1": 32, "speed_km_per_s": 4.0, "lifetime_ps": 54, "percent_of_heat": 4.2}, {"branch": 1, "at": "q = (0, 0, 1/7)", "equivalent_wavevectors": 2, "frequency_cm-1": 33, "speed_km_per_s": 4.0, "lifetime_ps": 47, "percent_of_heat": 3.9}, {"branch": 2, "at": "q = (0, 1/5, 1/7)", "equivalent_wavevectors": 4, "frequency_cm-1": 53, "speed_km_per_s": 4.5, "lifetime_ps": 21, "percent_of_heat": 3.7}, {"branch": 1, "at": "q = (1/5, 0, 1/7)", "equivalent_wavevectors": 4, "frequency_cm-1": 41, "speed_km_per_s": 3.3, "lifetime_ps": 24, "percent_of_heat": 2.4}, {"branch": 1, "at": "q = (1/5, 1/5, 1/7)", "equivalent_wavevectors": 8, "frequency_cm-1": 50, "speed_km_per_s": 3.5, "lifetime_ps": 12, "percent_of_heat": 2.4}, {"branch": 2, "at": "q = (1/5, 1/5, 1/7)", "equivalent_wavevectors": 8, "frequency_cm-1": 64, "speed_km_per_s": 4.1, "lifetime_ps": 8.7, "percent_of_heat": 2.4}], "heat_capacity_weighted_anharmonic_linewidth_percent_of_frequency": 2.1, "cubic_forces_at_classical_thermal_displacements_percent_of_harmonic": 14, "four_phonon_percent_of_heat_carrying_phonons_scattering": 9, "tunnelling_percent_of_conductivity": 13}, "ground_state": {"method": "r²SCAN+U", "program": "dft", "energy_above_hull_meV_per_atom": 0, "magnetic_order": "antiferromagnetic"}, "notes_on_the_results": {"notes": ["The conductivity would be 10% higher without four-phonon scattering, and unchanged in the relaxation-time approximation.", "Our own correction for the longest sound waves, which phono3py's mesh samples poorly, gives 16% of the conductivity.", "The grains' walls are taken to scatter every phonon. The conductivity in grains includes 0.71 W/(m K) of tunnelling, which was calculated again with the walls' scattering added to the modes' widths. The values by axis within one grain include tunnelling.", "Tunnelling isn't calculated again for the mean values without four-phonon scattering and with one isotope of each element, but is held at 0.71 W/(m K).", "By the fitted force constants, the lowest optical mode at Γ is 90 cm⁻¹, with 48% of its kinetic energy on O (18% on O3 and 16% on O1), 26% on Y and 18% on Cr; and the lowest mode of the waves that double the cell, at q = (0, 1/2, 0), is 68 cm⁻¹, moving the atoms mostly along a, with 35% of its kinetic energy on O (11% on O3 and 10% on O4), 34% on Y, 20% on Cr and 11% on Ti. A mode can be low because its atoms are heavy, so these shares needn't show which atom is held most loosely.", "A separate calculation of its harmonic spectrum, by frozen waves, found no imaginary mode at its own wavevectors."]}, "run_times": {"this_property": ["Drawing of randomly displaced supercells: 3 s on 4 vCPUs (AMD EPYC).", "r²SCAN+U single point, 50 runs (spin-polarised): from 21 s (96 atoms, 4 k-points) to 2.0 min (160 atoms, 6 k-points) on 16 vCPUs, summing to 46 min.", "PBEsol+U single point (32 atoms, 24 k-points, spin-polarised): 34 s on 4 vCPUs (AMD EPYC).", "PBEsol+U single point (32 atoms, 120 k-points, spin-polarised): 25 s on 16 vCPUs (AMD EPYC).", "PBEsol+U relaxation (32 atoms, 24 k-points, spin-polarised, 6 steps): 24 s on 16 vCPUs (AMD EPYC).", "PBEsol+U single point with band energies, 2 runs (32 atoms, 120 k-points, spin-polarised): 39 s (bands at 4 k-points) and 47 s (bands at 52 k-points) on 16 vCPUs (AMD EPYC).", "PBEsol+U DFPT permittivity and Born charges with their ground state (32 atoms, 48 k-points, further k-points of its own for the field's response, spin-polarised): 66 s on 16 vCPUs (AMD EPYC).", "phono3py and FourPhonon, phonon Boltzmann transport with three-phonon scattering and randomly sampled four-phonon processes, after a fit of force constants to given forces (32 atoms, 175 three-phonon q-points): 6.6 min on 16 vCPUs (Intel Xeon).", "Together these used 15 vCPU-hours."]}}